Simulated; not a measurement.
{"material": "amorphous Si₉₀Ba₁₀ oxide", "nominal_atomic_percent": {"Ba": 3.45, "O": 65.52, "Si": 31.03}, "how_its_cells_were_made": "The learned potential PET-MAD-S 1.6 cooled 6 melts of about 100 atoms (starting temperature 4300 to 4500 K) at 94 to 98 K/ps, with its pressure corrected to DFT's, to 45% of their starting temperature, and then to 300 K in a few ps. VASP, in r²SCAN+rVV10 without spin, then relaxed each glass's atoms and volume at 0 K. Springs kept the hot anions from pairing. So fast a quench leaves more disorder than a real glass has, and the composition may really crystallise or unmix.", "cell": "Number 5 of 6. One cell's values scatter about the glass's.", "atoms_in_the_cell": {"Ba": 3, "O": 65, "Si": 31}, "structure": {"method": "A learned potential's quench, last relaxed in r²SCAN+rVV10 by our DFT code.", "cubic_cell_side_angstrom": 11.253, "positions_angstrom": {"Ba": [[5.39, 2.15, 3.89], [10.35, 9.88, 9.63], [1.47, 0.76, 6.17]], "O": [[6.16, 9.82, 6.64], [0.32, 8.44, 0.96], [5.26, 8.9, 1.69], [5.61, 10.52, 11.06], [4.75, 5.32, 1.2], [1.82, 3.29, 1.23], [9.41, 0.01, 0.04], [2.13, 4.64, 4.39], [8.93, 9.98, 3.56], [8.43, 2.46, 0.46], [3.78, 0.6, 9.6], [5.8, 6.79, 3.36], [2.4, 6.6, 0.87], [6.43, 3.77, 2.44], [5.62, 9.35, 4.14], [7.16, 5.57, 5.4], [5.34, 7.38, 5.79], [0.56, 5.48, 7.92], [6.73, 11.09, 2.31], [2.36, 10.07, 4.89], [1.3, 7.06, 6.03], [0.21, 3.21, 3.37], [9.22, 5.71, 10.33], [0.02, 3.92, 5.89], [2.91, 5.04, 6.84], [10.95, 1.89, 1.13], [10.25, 0.85, 5.64], [2.05, 0.17, 0.22], [8.38, 11.11, 7.2], [7.81, 2.43, 9.23], [9.44, 5.78, 6.74], [2.66, 7.25, 8.2], [5.91, 1.75, 10.81], [2.91, 4.51, 10.58], [7.41, 4.52, 7.79], [6.6, 4.17, 10.98], [7.65, 0.65, 4.71], [7.5, 9.31, 8.84], [7.43, 6.0, 1.22], [5.01, 8.41, 8.8], [2.52, 8.55, 10.39], [2.23, 9.82, 2.22], [9.01, 1.08, 2.52], [0.98, 8.09, 3.62], [10.28, 8.21, 5.28], [1.77, 2.26, 9.94], [1.81, 1.16, 2.67], [9.07, 7.92, 0.38], [10.66, 6.01, 1.21], [1.26, 11.17, 8.89], [8.11, 2.34, 6.57], [3.42, 2.66, 5.57], [4.26, 6.59, 10.25], [3.49, 7.98, 3.49], [0.47, 6.86, 10.27], [7.19, 7.09, 7.63], [0.22, 4.24, 10.6], [4.69, 4.86, 4.9], [9.89, 3.59, 8.07], [7.76, 8.26, 5.09], [6.96, 7.18, 10.22], [4.22, 0.2, 1.88], [6.11, 0.27, 8.61], [9.53, 7.66, 2.92], [11.07, 5.83, 4.19]], "Si": [[7.03, 10.5, 7.82], [2.18, 0.68, 9.93], [0.28, 7.28, 4.8], [1.66, 3.54, 10.88], [6.24, 8.72, 5.48], [0.53, 4.4, 4.41], [8.07, 0.03, 3.25], [10.77, 5.64, 10.86], [8.73, 0.94, 5.98], [1.88, 6.2, 7.27], [10.61, 4.7, 7.16], [0.84, 2.38, 2.13], [8.13, 6.64, 11.17], [10.25, 7.57, 1.49], [5.02, 8.21, 3.12], [6.31, 4.78, 1.25], [9.1, 8.53, 4.22], [7.21, 2.71, 10.7], [6.59, 7.94, 8.88], [5.49, 10.49, 1.42], [9.44, 1.29, 0.96], [1.48, 7.66, 0.06], [5.72, 6.09, 4.84], [2.28, 9.07, 3.68], [7.81, 5.79, 6.88], [8.31, 3.19, 7.92], [3.6, 5.7, 0.17], [5.32, 0.48, 10.01], [3.27, 4.23, 5.47], [3.62, 7.76, 9.38], [2.57, 0.04, 1.74]]}}, "density": {"method": "The volume that VASP's r²SCAN+rVV10 gave after the learned potential's quench.", "known_error": "It was 4% from the measured density (root mean square) in 45 oxide glasses and dense films.", "g_per_cm3": 2.71}, "thermal_conductivity": {"method": "Calculated by the harmonic theory of Allen and Feldman, in r²SCAN+rVV10 without spin, by our plane-wave PAW DFT code. That relaxed the cell's atoms again at its volume, to 0.003 eV/Å, and found its force constants by perturbation theory, at 500 eV and Γ. They were interpolated to 4×4×4 wavevectors, with the long-ranged forces of the Born charges. A mode's diffusivity sums its couplings to the others by the heat flux, and we gave that sum's delta function a Gaussian's standard deviation of 1.5 meV, which is four spacings of the lower half of the modes. The modes have Bose–Einstein statistics, and the structure is frozen at every temperature. Anharmonicity, the long free paths of sound waves, any electrons' heat and a film's interfaces are left out.", "known_error": "It usually reads low, and it failed its check on films. For about 55 bulk oxide glasses at room temperature, it gave a median 0.8 of the measured value, and 0.65 to 1.1 for eight in ten. About a quarter of those were measured as diffusivities, which we multiplied by our own heat capacities. For 19 oxide and nitride films the median was 0.8 too, but that range was 0.5 to 1.6, and it predicted the changes between one laboratory's films no better than assuming none. In–Zn and In–Ga–Zn oxides read 0.45 to 0.75, and no oxide of Hf or Zr could be checked. Other temperatures are nearly unchecked, and the cold values can be much lower still, as Si₃N₄'s was at 100 K.", "at_300_k_w_per_m_k": 0.795, "along_x_y_and_z_at_300_k_w_per_m_k": [1.03, 0.677, 0.679], "by_temperature_w_per_m_k": {"100 K": 0.377, "150 K": 0.531, "200 K": 0.644, "250 K": 0.73, "300 K": 0.795, "400 K": 0.888, "500 K": 0.947, "600 K": 0.986}}, "dielectric_response": {"method": "Perturbation theory in r²SCAN+rVV10 by our DFT code, on a shifted 2×2×2 mesh, with the ions' part from the harmonic modes at Γ. One soft mode can dominate that part in a cell.", "known_error": "These weren't themselves checked against measurements. In 356 oxide cells both constants were a median 2% above those of a method in VASP, whose static constant erred by about 25% against measured oxides. That one was 1.6 to 1.8 times too high for five of nine films with much La or Zr, and only 0.4 to 0.6 of the four highest measured constants, those of Nb₂O₅, SrTa₂O₆, LaLuO₃ and a bismuth borate.", "electronic_dielectric_constant": 2.33, "static_dielectric_constant": 5.17, "mean_born_charges_e": {"Ba": 2.55, "O": -1.65, "Si": 3.2}}, "run_times": ["r²SCAN+rVV10 relaxation, perturbation theory with a field and Allen–Feldman sums in our DFT code (99 atoms): 413 s on 16 vCPUs (AMD EPYC)."]}